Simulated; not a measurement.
{"formula": "Ba6CuIn2N", "space_group": "C2/m", "property": "magnetic moments under pressure", "method": {"name": "r²SCAN, from cells of slightly less and more volume with the shape and atoms relaxed, at 0 K", "program": "dft", "known_error": "In our tests of r²SCAN on three strongly magnetic metals, the net moment's fall with pressure was within 12% of the measured one in two of them, but three times too small in YFe₂, and in 29 crystals whose d ln m/d ln V was 1 or more, another meta-GGA found no magnetic order in half, and typically differed by a factor of two in the rest."}, "caution": "The crystal's structure or ground state is in some doubt; see the notes after the results.", "structure": {"cell": {"a": 14.14, "b": 8.166, "c": 8.292, "beta": 125.25}, "sites": [["Ba", "4i", 0.2699, 0, 0.1898], ["Ba", "8j", 0.0431, 0.2661, 0.3146], ["Cu", "2a", 0, 0, 0], ["In", "4i", 0.2463, 0, 0.7387], ["N", "2d", 0, 0.5, 0.5]], "relaxed_in": "r²SCAN", "starting_structure": "a calculated one from the Alexandria database"}, "values": {"log_moment_slope_with_log_volume": 1.76, "hydrostatic_bulk_modulus_GPa": 22.8}, "ground_state": {"method": "r²SCAN", "program": "dft", "energy_above_hull_meV_per_atom": 74, "magnetic_order": "ferromagnetic", "kind_of_order_is_decided_in_this_method": false}, "notes_on_the_results": {"notes": ["With 2% less and more volume (steps of 0.02 in ln V), and the shape and atoms relaxed, in the same magnetic order, the pressure changes by +0.47 and −0.44 GPa, which is a bulk modulus of 22.8 GPa. Each 1% of volume changes a by 0.32%, b by 0.34% and c by 0.24%, and the angles too.", "The integral of the spin density's size, which is 0.19 μB per atom, changes by −3.79% when squeezed and by +3.24% when stretched, so d ln m/d ln V is 1.76. The net moment changes by −0.053 and +0.041 μB per formula unit.", "The remaining notes are on the crystal's structure and ground state.", "The crystal's relaxation began in space group P-1 with 10 atoms in the primitive cell, and ended within 0.03 Å of the higher symmetry of space group C2/m.", "The magnetic order is undecided, since the lowest states are too close to rank with confidence. DFT often gives a metal weak moments that the real one lacks, so this one's may not be real."]}, "run_times": {"this_property": ["r²SCAN relaxation in a fixed cell, 9 runs (10 atoms, 6×6×6 k-mesh, spin-polarised): from 66 s to 5.6 min (both of those: 3 steps) on 16 vCPUs, summing to 29 min."]}}